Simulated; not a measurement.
{"formula": "ScTaRu", "space_group": "Cmcm", "property": "orbital make-up of the electronic states", "method": {"name": "r²SCAN, with Löwdin's projections of the states", "program": "our DFT code", "known_error": "In our tests on 61 crystals, our DFT code and VASP agreed within 0.05 eV on a centre and 1 point on a share nine times in ten, but another choice of orbitals often changes a share by 10 to 60% of itself, and typically moves a centre by 0.1 eV, or by 0.3 for an early metal's d and 0.7 for a metal's p."}, "notes": ["Our DFT code projects the states on free atoms' orbitals, made orthogonal by Löwdin's method, and our own script averages over energy, so counts and shares are approximate.", "A shell's centre is the mean energy of the middle 80% of its filled states, over all its element's atoms, and its marks are the means around their 10% and 90% points. Its count includes its share of the bonds, so a formally empty shell has one too.", "Energies are from the Fermi level, and states are counted down to −12 eV, or −17 for Sc 3d and Ta 5d. A shell may have gaps between its marks, so its centre is a mean and needn't be a level. Weight in a distant band can pull a mark far out, and the centre too.", "Densities of states are of both spins, and are converged to about 5%, except beside narrow peaks and in dips. Those at the Fermi level are averaged over about 0.1 eV, so beside a steep edge they take in its tail.", "The rest of the states lies in shells that aren't named, such as most elements' outer s, or in no orbital, as between the atoms. Most metals' empty p shells aren't projected on, so their neighbours' counts and shares take in part of that weight.", "The d shell of Sc is wide enough to take in part of the neighbours' states, so its weight in the filled states and at the Fermi level can be too high.", "These states are calculated without spin–orbit coupling, which would split Ta 5d."], "values": {"filled_shells": {"Sc 3d": {"electrons_per_atom": 1.8, "centre_eV": -1.95, "lower_mark_eV": -3.7, "upper_mark_eV": -0.4}, "Ta 5d": {"electrons_per_atom": 4.0, "centre_eV": -2.13, "lower_mark_eV": -3.9, "upper_mark_eV": -0.3}, "Ru 4d": {"electrons_per_atom": 7.4, "centre_eV": -2.38, "lower_mark_eV": -3.7, "upper_mark_eV": -1.1}}, "states_at_the_fermi_level_per_eV_per_atom": 0.81, "mean_states_per_eV_per_atom_in_ranges_from_the_fermi_level": {"−1.5 to 0 eV": 0.91, "−0.3 to 0 eV": 0.87, "0 to 0.3 eV": 0.66, "0 to 1.5 eV": 0.52}, "shares_at_the_fermi_level_percent": {"Ta 5d": 50, "Ru 4d": 18, "Sc 3d": 18, "the rest": 14}, "states_at_the_fermi_level_per_eV_per_atom_of_its_element": {"Sc 3d": 0.43, "Ta 5d": 1.22, "Ru 4d": 0.45}}, "structure": {"cell": {"a": 3.228, "b": 14.034, "c": 4.581}, "sites": [["Sc", "4c", 0, 0.0774, 0.25], ["Ta", "4c", 0, 0.7649, 0.25], ["Ru", "4c", 0, 0.4116, 0.25]], "relaxed_in": "r²SCAN", "starting_structure": "a calculated one from the Alexandria database"}, "ground_state": {"method": "r²SCAN", "program": "our DFT code", "energy_above_hull_meV_per_atom": 50, "magnetic_order": "none"}, "notes_on_the_results": {"notes": ["Within 1.5 eV of the Fermi level the density of states, per eV and atom and averaged over about 0.1 eV, is highest (1.25) at −1.35 eV. Within 1.5 eV of the Fermi level it is lowest (0.29) at +0.90 eV."]}, "run_times": {"this_property": ["Our DFT code, r²SCAN single point with density of states (6 atoms, 968 k-points, 6,174-point k-mesh for the density of states): 27 s on 16 vCPUs (AMD EPYC)."]}}